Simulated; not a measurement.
{"formula": "Sr2CoScAsO3", "space_group": "P4/nmm", "property": "electric field gradients and quadrupole couplings", "method": {"name": "r²SCAN", "program": "dft", "known_error": "In our tests on 74 crystals, none a known magnet or with a U, 83 quadrupole couplings lay typically 10% from the measured ones, but small ones can be far off, and in four salts with nearly degenerate d orbitals Fe's Mössbauer splittings were mostly 1.6 to 3 times too large."}, "notes": ["The gradients are for atoms at rest. Vzz is the tensor's principal value of largest size. A coupling is the size of eQVzz/h, for the isotope's tabulated quadrupole moment Q (Stone, IAEA, INDC(NDS)-0833, 2021). A site's number counts its element's sites in the structure's order.", "The gradients are those of the magnetic state, whose order, uneven filling of the orbitals or slight distortion can give a site a gradient or an asymmetry that the structure's symmetry forbids. Where it makes a site's atoms differ, the largest is given. An NQR line leaves out the hyperfine field of that order, which would split it.", "The remaining notes are on the crystal's structure and ground state.", "Without a U, r²SCAN can turn an insulating oxide or halide with moments into a metal.", "r²SCAN can give a metal moments that are too large, or that the real one lacks, and can choose the wrong order."], "caution": "Some of these results are doubtful; see the notes after them.", "structure": {"origin_choice": 2, "cell": {"a": 4.047, "c": 15.478}, "sites": [["Sr", "2c", 0.25, 0.25, 0.1821], ["Sr", "2c", 0.25, 0.25, 0.4124], ["Co", "2a", 0.75, 0.25, 0], ["Sc", "2c", 0.25, 0.25, 0.6957], ["As", "2c", 0.25, 0.25, 0.9258], ["O", "2c", 0.25, 0.25, 0.5679], ["O", "4f", 0.75, 0.25, 0.2827]], "relaxed_in": "r²SCAN", "starting_structure": "a calculated one from the Open Quantum Materials Database"}, "values": {"sites": {"Sr1": {"Vzz_1e21_V_per_m2": -1.73, "asymmetry": 0.0, "isotope": "87Sr", "quadrupole_coupling_size_MHz": 12.8, "highest_NQR_line_MHz": 2.13}, "Sr2": {"Vzz_1e21_V_per_m2": -7.42, "asymmetry": 0.0, "isotope": "87Sr", "quadrupole_coupling_size_MHz": 54.7, "highest_NQR_line_MHz": 9.12}, "Co": {"Vzz_1e21_V_per_m2": -3.75, "asymmetry": 0.0, "isotope": "59Co", "quadrupole_coupling_size_MHz": 38.1, "highest_NQR_line_MHz": 8.15}, "Sc": {"Vzz_1e21_V_per_m2": 6.15, "asymmetry": 0.0, "isotope": "45Sc", "quadrupole_coupling_size_MHz": 32.7, "highest_NQR_line_MHz": 7.01}, "As": {"Vzz_1e21_V_per_m2": 0.41, "asymmetry": 0.0, "Vzz_axis": "along c", "isotope": "75As", "quadrupole_coupling_size_MHz": 3.07, "highest_NQR_line_MHz": 1.54}, "O1": {"Vzz_1e21_V_per_m2": -2.96, "asymmetry": 0.0, "isotope": "17O", "quadrupole_coupling_size_MHz": 1.83, "highest_NQR_line_MHz": 0.549}, "O2": {"Vzz_1e21_V_per_m2": 2.4, "asymmetry": 0.25, "isotope": "17O", "quadrupole_coupling_size_MHz": 1.49, "highest_NQR_line_MHz": 0.44}}}, "ground_state": {"method": "r²SCAN", "program": "dft", "energy_above_hull_meV_per_atom": 0, "magnetic_order": "ferromagnetic", "kind_of_order_is_decided_in_this_method": false}, "notes_on_the_results": {"notes": ["At As, a coarser mesh of k-points changes the gradient by 20%.", "By Löwdin's projections, As's p orbital along the axis of Vzz holds 1.28 electrons, and the two across it 1.28 each on average. These counts move charge from anions to cations, so they compare only between sites with like neighbours, and to about 0.03 electron. In our tests an imbalance of under 0.2 electron followed the gradient poorly.", "At Sr1, Sr2, Co, Sc, O1 and O2, a coarser mesh of k-points may change the gradient by up to a quarter, or by 0.04 × 10²¹ V/m² where it is small.", "The remaining notes are on the crystal's structure and ground state.", "The magnetic order is undecided, since the lowest states are too close to rank with confidence."]}, "run_times": {"this_property": ["r²SCAN single point with electric field gradients, 2 runs (16 atoms, spin-polarised): 25 s (392 k-points) and 38 s (726 k-points) on 16 vCPUs (AMD EPYC).", "r²SCAN single point (16 atoms, 392 k-points, spin-polarised): 41 s on 16 vCPUs (AMD EPYC).", "Together these used 28 vCPU-minutes."]}}